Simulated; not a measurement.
{"formula": "Y4InCBi", "space_group": "Cmcm", "property": "optical response and colour of a metal", "method": {"name": "r²SCAN", "program": "dft", "known_error": "In our tests on 21 metals, its reflectance near 633 nm missed the measured one by 4 percentage points in the median, but by 19 to 28 in copper, TiN and AuAl₂, and in an earlier test by 38 in VN."}, "notes": ["The spectrum is that of independent particles, without local fields or spin–orbit coupling. The free electrons' damping isn't calculated, but taken as 0.1 eV. The transitions between bands are smeared by 0.1 eV, and their lifetimes, which would smooth peaks and dips, are left out.", "A reflectance is a flat surface's at normal incidence, and the colour is that of its mirror reflection in daylight. They and ε are means over polarisations. The film is free-standing and has that mean ε, and the sunlight is AM1.5G. The sphere is far smaller than the wavelength, and a value for a range is a mean over photon energy. The dip is the lowest clear local minimum from 390 to 750 nm, and its place is only rough."], "caution": "Some of these results are doubtful; see the notes after them.", "structure": {"cell": {"a": 6.814, "b": 16.021, "c": 6.815}, "sites": [["Y", "4c", 0, 0.0888, 0.25], ["Y", "4c", 0, 0.4055, 0.25], ["Y", "8d", 0.25, 0.25, 0], ["In", "4c", 0, 0.8888, 0.25], ["C", "4c", 0, 0.2513, 0.25], ["Bi", "4c", 0, 0.6069, 0.25]], "relaxed_in": "r²SCAN", "starting_structure": "a calculated one from the Alexandria database"}, "values": {"unscreened_plasma_energy_of_free_electrons_eV": null, "polarisation_of_plasmon_and_onset": "none, as they are those of the mean ε", "lowest_plasmon_eV": null, "interband_onset_eV": null, "reflectance_percent": {"450 nm": 39, "550 nm": 39, "633 nm": 45, "650 nm": 45}, "permittivity_at_633_nm": {"ε1": 3.2, "ε2": 15}, "dip_in_reflectance": {"wavelength_nm": 520, "reflectance_percent": 38}, "interband_ε2": {"0.5 eV": 27, "0.75 eV": 26, "1 eV": 20, "1.25 eV": 20, "1.5 eV": 20, "2 eV": 14, "3 eV": 12, "5 eV": 8.2}, "colour_CIELAB": {"L*": 69, "a*": 5, "b*": 1, "C*": 5}, "sunlight_absorbed_by_an_opaque_piece_percent": 55, "daylight_through_a_10_nm_film_percent": 37, "width_of_hyperbolic_range_eV": 0.0, "absorption_of_a_small_sphere_in_water_um2_per_um3": {"400 to 700 nm": 16, "700 to 1350 nm": 5.5}, "mean_interband_ε2_from_800_to_2500_nm": 22}, "ground_state": {"method": "r²SCAN", "program": "dft", "energy_above_hull_meV_per_atom": 59, "magnetic_order": "none"}, "notes_on_the_results": {"notes": ["In this method it is a semimetal, whose few free carriers depend on how the Fermi level is smeared. Their plasma energy comes out about 1.1 eV (1.0 along a, 1.4 along b and 1.0 along c), which is too rough to count as a value, and the plasmon gets none either.", "Up to 8 eV, the mean ε₂ of the transitions between bands has a local peak of 27 at 0.6 eV. It is already over 1 at 0.3 eV, the lowest energy that is looked at, so no onset is given.", "At 633 nm, depending on the polarisation, it reflects 47% along a, 43% along b and 45% along c, a contrast of 3 points by the unrounded values.", "The absorption of a small sphere of it in water has no strong, clear peak between 0.5 and 5 eV, but rises to 58 μm² per μm³ by 5 eV. The sphere's plasmon needs ε₁ near −3.5 and a small ε₂.", "From 4.05 eV to 5.57 eV, ε₁ is negative for one polarisation and positive for another. But to count as hyperbolic it has to be larger in size than ε₂ in both, and no such range is 0.05 eV wide. Within that stretch it comes nearest at 4.97 eV, where ε is −2.6 + 7.8i along a, 3.2 + 9.2i along b and −1.9 + 7.6i along c."]}, "run_times": {"this_property": ["r²SCAN single point with independent-particle optics (14 atoms, 160 k-points, 80-point k-mesh for the optics, 219 bands, k·p interpolation between the k-points): 81 s on 4 vCPUs (AMD EPYC)."]}}